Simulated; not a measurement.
{"material": "amorphous Ti₀.₉Nb₀.₁O₂.₀₅ on GaN", "family": "amorphous insulators on GaN and silicon carbide", "design": {"channel": "GaN", "host": "Ti", "guest": "Nb", "share": 0.1, "nitrogen": 0}, "what": "one cell of amorphous Ti₀.₉Nb₀.₁O₂.₀₅", "formula": "Nb4Ti31O72", "method": "Quenched from the melt with the learned potential PET-MAD, which also gave the vibrations, and relaxed with its cell in r²SCAN (our DFT code). The gap with vibrations is from one snapshot, so its difference from the gap at rest is noisy. A gap is at Γ. It passes over one filled level for every 20 anions, and up to as many empty ones that are spread over fewer than ten atoms. The number of empty levels that are passed over is 0 in r²SCAN, 1 in HSE06, and in dielectric-dependent PBE0 1 at rest and 2 in the snapshot. So those four gaps may not all end on the same level. With no empty level passed over in each, and the same filled ones, the gaps would be 3.37, 4.47, 5.17 and 4.91 eV. Our DFT code is version 0.2.0, and VASP is version 6.6.1, in our patched build r10. PET-MAD gives forces in two ways, as the gradient of its energy and by a quicker direct prediction, which needn't agree with it. This cell was quenched with the gradient, and the glasses in the method's own check against measurements with the direct forces. The optical permittivity is from r²SCAN in VASP.", "check_against_measurements": {"summary": "Barriers for holes were compared with 18 photoemission values from three groups, mostly of simple oxides on GaN. A change of insulator within one group's values was 0.63 eV off, against 1.03 eV for predicting no change, but among the metal oxides alone it was hardly better than predicting no change. Barriers for electrons failed the same check (1.6 eV off, no better than no change), and oxynitrides, the interface's own dipole and the other properties are unchecked.", "properties": {"barrier for holes": {"bar": "missed, with an error in a change of 0.63 eV, where 0.5 was allowed and predicting no change gives 1.03", "least_change_taken_as_resolved": "0.65 eV"}}, "failed": {"barrier for electrons": "an error in a change of 1.63 eV, against a bar of 0.50 and 1.60 for predicting no change"}}, "known_limit": "Against 12 measured cases on GaN and SiC, ten of this method's conduction edges were within about 0.8 eV, as often high as low. MgO's was about 3 eV too low, and that of an oxide of Al and Ti 1.5 eV too high. So a change in the barrier for electrons between insulators was no better than predicting none.", "caveats": ["By our own rule, a cell is partly crystallised if its cations' strongest Bragg peak is over half a perfect crystal's. Glassy ones have 0.15 to 0.4 of it, and some lie between.", "The hybrid's gaps of these glasses can miss those of real films by about 2 eV either way. Silica's is 9.9 eV against a measured 8.9 (Afanas'ev and Stesmans, 2000), and MgO's barriers on GaN are 2.3 eV for holes and 0.1 for electrons, against a measured 1.2 and 2.8 (Supardan and colleagues, 2019)."], "quench_ps": 14.4, "partly_crystallised": false, "density_g_cm3": 3.11, "optical_permittivity_zz": 4.121, "gap_ev": {"r2scan": 3.375, "hse06": 4.64, "dielectric_dependent_pbe0": 5.337, "dielectric_dependent_pbe0_with_vibrations": 5.09}, "cations": {"Nb": {"anions_around": 6.0, "median_bond_angstrom": 2.03}, "Ti": {"anions_around": 5.129, "median_bond_angstrom": 1.871}}, "largest_force_left_ev_angstrom": 0.05, "structure_from_learned_potential": {"lattice_angstrom": [[11.739, 0.0, 0.0], [0.0, 11.739, 0.0], [0.0, 0.0, 11.739]], "sites_fractional": [["O", 0.4937, 0.0684, 0.6608], ["Ti", 0.9366, 0.1995, 0.8608], ["O", 0.4449, 0.3283, 0.9719], ["O", 0.1334, 0.6979, 0.8585], ["Ti", 0.3281, 0.7502, 0.4183], ["Ti", 0.0549, 0.918, 0.1722], ["Ti", 0.8221, 0.6888, 0.6407], ["Ti", 0.6246, 0.5396, 0.7318], ["Ti", 0.0818, 0.7393, 0.7224], ["Ti", 0.5673, 0.7735, 0.6005], ["O", 0.2225, 0.3521, 0.8323], ["O", 0.1296, 0.3743, 0.5075], ["O", 0.2993, 0.5829, 0.443], ["O", 0.0253, 0.7752, 0.2419], ["O", 0.6271, 0.3723, 0.6945], ["O", 0.9421, 0.8574, 0.4363], ["O", 0.9747, 0.0971, 0.7379], ["Ti", 0.7415, 0.3524, 0.2149], ["O", 0.0611, 0.5545, 0.0588], ["O", 0.0201, 0.2948, 0.9445], ["O", 0.8372, 0.9153, 0.8685], ["O", 0.7874, 0.0453, 0.5022], ["O", 0.4401, 0.2848, 0.7698], ["Ti", 0.4157, 0.5233, 0.5554], ["O", 0.3003, 0.1182, 0.7843], ["O", 0.4755, 0.558, 0.694], ["O", 0.1533, 0.2143, 0.6523], ["O", 0.6035, 0.327, 0.1506], ["O", 0.5174, 0.8579, 0.1472], ["O", 0.8261, 0.6483, 0.3152], ["O", 0.0703, 0.5776, 0.3819], ["O", 0.3581, 0.9492, 0.9323], ["Ti", 0.4723, 0.2608, 0.1098], ["Ti", 0.8863, 0.9575, 0.7341], ["Ti", 0.1627, 0.5358, 0.5035], ["O", 0.925, 0.7525, 0.9974], ["O", 0.1509, 0.8807, 0.06], ["O", 0.121, 0.0485, 0.5392], ["O", 0.792, 0.5335, 0.6954], ["Ti", 0.802, 0.2073, 0.4489], ["O", 0.5371, 0.0189, 0.8732], ["Ti", 0.9972, 0.4116, 0.0504], ["O", 0.8654, 0.3912, 0.1267], ["O", 0.6296, 0.5287, 0.5239], ["O", 0.7112, 0.7327, 0.5007], ["O", 0.6122, 0.4863, 0.8724], ["O", 0.9152, 0.6555, 0.5293], ["Ti", 0.6463, 0.7953, 0.2239], ["Nb", 0.9646, 0.6956, 0.3657], ["O", 0.854, 0.3041, 0.7812], ["O", 0.1264, 0.0403, 0.8833], ["Ti", 0.5613, 0.3339, 0.8483], ["Ti", 0.1061, 0.2165, 0.4838], ["O", 0.9104, 0.9494, 0.1215], ["O", 0.457, 0.6992, 0.5175], ["Ti", 0.8228, 0.869, 0.0268], ["Ti", 0.3794, 0.8732, 0.2295], ["O", 0.3533, 0.274, 0.2075], ["Ti", 0.6249, 0.3626, 0.5426], ["O", 0.8389, 0.1265, 0.9475], ["O", 0.4084, 0.8852, 0.3786], ["Ti", 0.774, 0.8924, 0.4688], ["Ti", 0.689, 0.5956, 0.3915], ["O", 0.9237, 0.5022, 0.9116], ["O", 0.0411, 0.4427, 0.7046], ["O", 0.0422, 0.8977, 0.7043], ["Ti", 0.2217, 0.0129, 0.0106], ["Ti", 0.7, 0.0698, 0.8934], ["O", 0.3046, 0.7428, 0.2642], ["O", 0.1954, 0.8117, 0.4719], ["Nb", 0.1504, 0.051, 0.723], ["O", 0.1186, 0.9679, 0.3117], ["O", 0.2591, 0.9308, 0.7035], ["O", 0.4699, 0.3903, 0.5046], ["Ti", 0.327, 0.2525, 0.8747], ["Ti", 0.0087, 0.6416, 0.9418], ["O", 0.2797, 0.1784, 0.0163], ["Nb", 0.2004, 0.2182, 0.1826], ["Ti", 0.4981, 0.9793, 0.0279], ["Ti", 0.6363, 0.0655, 0.6024], ["O", 0.7342, 0.7654, 0.1083], ["O", 0.7758, 0.2266, 0.2995], ["O", 0.6585, 0.7002, 0.7082], ["O", 0.5172, 0.1135, 0.0902], ["Ti", 0.1746, 0.3698, 0.6849], ["O", 0.6352, 0.1967, 0.5156], ["O", 0.5909, 0.6718, 0.3009], ["Ti", 0.9009, 0.4482, 0.7676], ["O", 0.7328, 0.0543, 0.731], ["O", 0.6186, 0.9174, 0.5441], ["O", 0.7038, 0.4596, 0.3159], ["O", 0.3397, 0.99, 0.1392], ["Nb", 0.4093, 0.9774, 0.7662], ["O", 0.4746, 0.8438, 0.709], ["O", 0.7205, 0.8882, 0.3233], ["O", 0.1108, 0.3382, 0.1461], ["O", 0.1335, 0.6448, 0.6104], ["O", 0.9598, 0.2037, 0.4621], ["O", 0.6755, 0.9637, 0.0142], ["O", 0.7808, 0.3474, 0.5054], ["Ti", 0.0915, 0.9245, 0.4503], ["O", 0.1226, 0.0822, 0.1281], ["O", 0.2789, 0.4703, 0.6242], ["O", 0.644, 0.2153, 0.8967], ["O", 0.1714, 0.2019, 0.3404], ["O", 0.9403, 0.6874, 0.7595], ["O", 0.8276, 0.8553, 0.6332]]}, "structure_after_r2scan": {"lattice_angstrom": [[11.646, 0.175, -0.114], [0.175, 11.606, 0.053], [-0.114, 0.053, 11.886]], "sites_fractional": [["O", 0.4868, 0.0806, 0.6769], ["Ti", 0.9619, 0.1893, 0.8695], ["O", 0.44, 0.3315, 0.9752], ["O", 0.1264, 0.6654, 0.8452], ["Ti", 0.3242, 0.748, 0.4054], ["Ti", 0.0639, 0.9281, 0.1619], ["Ti", 0.7979, 0.6812, 0.6208], ["Ti", 0.6163, 0.5432, 0.7399], ["Ti", 0.0717, 0.7279, 0.7144], ["Ti", 0.551, 0.7835, 0.5885], ["O", 0.206, 0.3511, 0.832], ["O", 0.1341, 0.3692, 0.5028], ["O", 0.2857, 0.583, 0.4345], ["O", 0.0364, 0.7806, 0.2433], ["O", 0.6209, 0.3748, 0.7015], ["O", 0.9369, 0.8462, 0.44], ["O", 0.967, 0.0917, 0.727], ["Ti", 0.7502, 0.3505, 0.2201], ["O", 0.0813, 0.5236, 0.0699], ["O", 0.0302, 0.2838, 0.9704], ["O", 0.8325, 0.9112, 0.8604], ["O", 0.7898, 0.0505, 0.5093], ["O", 0.4265, 0.2912, 0.7746], ["Ti", 0.404, 0.5282, 0.5546], ["O", 0.2942, 0.1147, 0.7996], ["O", 0.4694, 0.559, 0.691], ["O", 0.1544, 0.211, 0.653], ["O", 0.6121, 0.3283, 0.1475], ["O", 0.5291, 0.87, 0.1546], ["O", 0.8145, 0.685, 0.2822], ["O", 0.0521, 0.5721, 0.3742], ["O", 0.3729, 0.9602, 0.953], ["Ti", 0.4808, 0.261, 0.11], ["Ti", 0.879, 0.9542, 0.7246], ["Ti", 0.1497, 0.5353, 0.4936], ["O", 0.9425, 0.7414, 0.9946], ["O", 0.1641, 0.889, 0.0516], ["O", 0.1174, 0.0387, 0.5473], ["O", 0.7791, 0.5336, 0.7015], ["Ti", 0.8083, 0.2075, 0.4568], ["O", 0.5576, 0.9846, 0.8656], ["Ti", 0.025, 0.3784, 0.0891], ["O", 0.8791, 0.3777, 0.142], ["O", 0.6411, 0.5318, 0.5198], ["O", 0.6869, 0.7495, 0.4937], ["O", 0.5993, 0.4892, 0.8781], ["O", 0.857, 0.6237, 0.4893], ["Ti", 0.6701, 0.7856, 0.2229], ["Nb", 0.9562, 0.7038, 0.35], ["O", 0.8865, 0.3058, 0.7864], ["O", 0.1036, 0.0677, 0.8833], ["Ti", 0.5517, 0.3364, 0.8502], ["Ti", 0.1139, 0.2108, 0.4899], ["O", 0.9191, 0.9434, 0.1083], ["O", 0.446, 0.6933, 0.5135], ["Ti", 0.8339, 0.8562, 0.0152], ["Ti", 0.3956, 0.8934, 0.2438], ["O", 0.3698, 0.2643, 0.2151], ["Ti", 0.6284, 0.3695, 0.5496], ["O", 0.8488, 0.1272, 0.9392], ["O", 0.4186, 0.8799, 0.3913], ["Ti", 0.7571, 0.9022, 0.4682], ["Ti", 0.7081, 0.5982, 0.3961], ["O", 0.9314, 0.5127, 0.8994], ["O", 0.0411, 0.4559, 0.6848], ["O", 0.0366, 0.8907, 0.7093], ["Ti", 0.2163, 0.0288, 0.9977], ["Ti", 0.7105, 0.0697, 0.8882], ["O", 0.3138, 0.7627, 0.2535], ["O", 0.1942, 0.8205, 0.4525], ["Nb", 0.1414, 0.0456, 0.7201], ["O", 0.0828, 0.9897, 0.3112], ["O", 0.251, 0.9251, 0.7301], ["O", 0.4708, 0.4, 0.5063], ["Ti", 0.3188, 0.2564, 0.8824], ["Ti", 0.0287, 0.6179, 0.9563], ["O", 0.2828, 0.1781, 0.0205], ["Nb", 0.2318, 0.1804, 0.2153], ["Ti", 0.5285, 0.9724, 0.0255], ["Ti", 0.6252, 0.078, 0.6069], ["O", 0.7309, 0.7663, 0.085], ["O", 0.7712, 0.2249, 0.3106], ["O", 0.6453, 0.7056, 0.6958], ["O", 0.5137, 0.1094, 0.0859], ["Ti", 0.1726, 0.3726, 0.6812], ["O", 0.6274, 0.2056, 0.517], ["O", 0.5998, 0.6741, 0.2988], ["Ti", 0.9065, 0.4548, 0.7622], ["O", 0.7314, 0.0603, 0.7264], ["O", 0.6064, 0.9361, 0.5402], ["O", 0.7282, 0.4659, 0.3163], ["O", 0.3182, 0.0237, 0.2038], ["Nb", 0.4117, 0.9823, 0.7793], ["O", 0.4586, 0.8534, 0.6945], ["O", 0.7197, 0.8985, 0.3195], ["O", 0.1263, 0.3044, 0.1867], ["O", 0.1157, 0.6575, 0.585], ["O", 0.9676, 0.201, 0.4532], ["O", 0.6936, 0.9787, 0.0188], ["O", 0.7863, 0.3443, 0.5223], ["Ti", 0.079, 0.9272, 0.4437], ["O", 0.1228, 0.0828, 0.12], ["O", 0.2688, 0.4792, 0.6245], ["O", 0.6353, 0.2094, 0.8932], ["O", 0.2089, 0.1774, 0.3704], ["O", 0.9283, 0.6826, 0.7181], ["O", 0.818, 0.8516, 0.6236]]}, "run_times": ["r²SCAN and HSE06 on the channel's crystal in our DFT code (4 atoms): 11 s on 16 vCPUs (Intel Xeon).", "melt and quench of the insulator on the channel with PET-MAD, 10 runs (287 atoms): 1,084 to 1,875 s each on 16 vCPUs (AMD EPYC).", "r²SCAN relaxation of the stack in our DFT code, 10 runs (377 atoms): 315 to 702 s each on 16 vCPUs (AMD EPYC, Intel Xeon).", "melt, quench and vibrations of the glass with PET-MAD, on its energy's gradient, 6 runs (107 atoms): 1,930 to 2,002 s each on 4 vCPUs (Intel Xeon).", "r²SCAN relaxation of the glass in our DFT code, 6 runs (107 atoms): 253 to 1,391 s each on 16 vCPUs (AMD EPYC, Intel Xeon).", "levels of the glass in our DFT code, once with HSE06 and twice with dielectric-dependent PBE0, 6 runs (107 atoms): 326 to 643 s each on 16 vCPUs (AMD EPYC, Intel Xeon)."]}